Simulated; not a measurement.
{"formula": "GaAl2P3", "space_group": "Cc", "property": "point defect", "of": {"defect": "Ga on Al's site", "site": ["Al", "4a", 0.4996, 0.0834, 0.5]}, "method": {"name": "HSE06 supercell at one k-point, with the atoms held where r²SCAN left them after a search in PBEsol, and corrected for its size", "program": "VASP 6.6.1, with our DFT code for the band gap and the permittivities, and pydefect 0.10.1 for the correction", "known_error": "This sort of defect wasn't checked systematically, but donors' levels deeper than 0.1 eV were 0.3 eV from measured ones on average, and anion vacancies' 0.5 eV."}, "notes": ["VASP then ran HSE06 on one of the defect's structures and on the perfect cell, with the atoms held. Those are the states that were stable in r²SCAN or might become so, and the hybrid hasn't tested any other charge. The valence-band top is the perfect cell's highest level, moved by r²SCAN's step from its k-point to the true top, and the gap of 2.3 eV is HSE06's by our DFT code.", "An electron that might trap itself beside it wasn't sought. Only the nearest neighbours are listed, so longer bonds may be left out.", "The remaining notes are on the crystal's structure and ground state.", "The gap in r²SCAN is typically 20 to 30% too narrow, by our tests."], "values": {"host_band_gap_eV": 2.29, "stable_charges": [0], "transition_levels": []}, "structure": {"cell": {"a": 6.702, "b": 11.606, "c": 6.701, "beta": 109.48}, "sites": [["Ga", "4a", 0, 0.083, 0], ["Al", "4a", 0.0002, 0.2499, 0.5001], ["Al", "4a", 0.4996, 0.0834, 0.5], ["P", "4a", 0.3749, 0.4168, 0.1252], ["P", "4a", 0.3752, 0.2503, 0.6251], ["P", "4a", 0.3749, 0.0834, 0.125]], "relaxed_in": "r²SCAN", "starting_structure": "a calculated one from the Alexandria database"}, "ground_state": {"method": "r²SCAN", "program": "our DFT code", "energy_above_hull_meV_per_atom": 3, "magnetic_order": "none"}, "notes_on_the_results": {"notes": ["Charges from +2 to −2 were calculated, in a supercell of 48 atoms whose images lie 10.2 Å apart. There, at one mean-value k-point, away from Γ, VASP relaxed 17 defect structures with PBEsol, and then, with r²SCAN, the best at each charge that the defect held. A relaxation stops, often at its first step in the second functional, once it is predicted to gain under 4 meV more in the first or 8 meV in the second, and that gain is counted. One that runs out of steps may have up to 50 meV left. The size correction (after Kumagai and Oba) uses a static permittivity of 10.1. Of two sites it is on the one that is lowest at a charge of 0, by 0.00 eV in PBEsol. Its other charges were started only there, and on another site its levels may differ.", "The defect is neutral at every Fermi level, with no level found in the gap. No positive state was found to be stable in the gap. No negative state was found to be stable in the gap.", "Counting from the valence-band top, the study from r²SCAN's energies, in the same gap, has no level in the gap.", "At a charge of 0, it has 4 P at 2.38 Å, where Al had 4 P at 2.37 Å."]}, "run_times": {"this_property": ["Our DFT code, r²SCAN single point (12 atoms, 36 k-points): 8 s on 4 vCPUs (AMD EPYC).", "Our DFT code, HSE06 single point with band energies (12 atoms, 36 k-points, bands at 2 k-points): 63 s on 16 vCPUs (AMD EPYC).", "Our DFT code, r²SCAN single point with band energies (12 atoms, 84 k-points, bands at 4 k-points): 11 s on 4 vCPUs (AMD EPYC).", "Our DFT code, r²SCAN DFPT Γ-point phonons, permittivity and Born charges with their ground state (12 atoms, 4×4×4 k-mesh, 6×6×6 k-mesh for the density and further k-points of its own for the field's response): 83 s on 16 vCPUs (AMD EPYC).", "pydefect, finite-size charge corrections, 14 runs: 2 to 3 s each on 4 vCPUs, summing to 32 s.", "Its runs, timed or not, include those on the perfect crystal, and the semilocal search for the defect's structures."]}}